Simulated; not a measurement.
{"formula": "CsCu2I3", "space_group": "Cmcm", "property": "the gap in a hybrid whose exact exchange follows the crystal's screening at every distance", "method": {"name": "a range-separated dielectric-dependent hybrid, starting from the crystal as relaxed in r²SCAN+rVV10", "program": "dft", "run_in": "DD-RSH-CAM with spin–orbit coupling", "in_general": "DD-RSH-CAM (Chen et al., 2018, Phys. Rev. Materials 2, 073803) has full exact exchange at short range, and at long range a share 1/ε∞, by r²SCAN. Elements beyond Ni bring spin–orbit coupling, except beside some lanthanides. Zero-point motion is omitted. On 37 semiconductors without O or Cu, at measured cells, its mean error was 0.16 eV, and plain HSE06's 0.22. Many oxides' gaps are 0.5 to 1 eV too wide. The DFT code gives the permittivity, the screening and the levels. Our own scripts fit the range, and find the band edges, taking levels between the k-mesh's points from a like hybrid of shorter range.", "caveats": ["In our tests DD-RSH-CAM gives Cu₂O its measured gap, but makes those of CuCl, CuBr and CuI 0.5 to 0.8 eV too wide."]}, "notes": ["In our tests DD-RSH-CAM gives Cu₂O its measured gap, but makes those of CuCl, CuBr and CuI 0.5 to 0.8 eV too wide."], "structure": {"cell": {"a": 10.077, "b": 13.066, "c": 6.178}, "sites": [["Cs", "4c", 0, 0.1625, 0.25], ["Cu", "8e", 0.3709, 0, 0], ["I", "4c", 0, 0.63, 0.25], ["I", "8g", 0.2219, 0.8846, 0.25]], "relaxed_in": "r²SCAN+rVV10", "starting_structure": "a measured one from the Crystallography Open Database"}, "values": {"band_gap_by_DD-RSH-CAM_in_eV": 4.46, "excess_of_the_least_direct_gap_over_the_band_gap_by_DD-RSH-CAM_in_eV": 0, "electronic_permittivity_by_r²SCAN": 4.2, "inverse_range_of_the_screening_in_Å⁻¹": 1.2}, "notes_on_the_results": {"notes": ["The DFT code calculated the crystal as relaxed in r²SCAN+rVV10, with no atom moved, and made its orbitals self-consistent in the dielectric-dependent hybrid DD-RSH-CAM. Here its share of exact exchange falls from 100% at short range to 23.8% at long range, and the rest is PBE's. The share is half way down when two electrons are 0.40 Å apart.", "The share at long range is the inverse of the electronic permittivity, which by perturbation theory in r²SCAN is 4.20, the mean of the principal values 4.08, 4.12 and 4.40.", "The inverse range, μ = 1.20 Å⁻¹, is fitted to the screening, as calculated at 1690 wavevectors in the random-phase approximation on r²SCAN's bands.", "Band gap in DD-RSH-CAM, with spin–orbit coupling: 4.46 eV, direct, at Γ. Without the coupling the band gap is 4.66 eV. The change that the coupling makes was found on a coarser k-mesh."]}, "run_times": {"this_calculation": ["r²SCAN DFPT permittivity and Born charges with their ground state (12 atoms, 48 k-points, further k-points of its own for the field's response): 24 s on 16 vCPUs (AMD EPYC).", "RPA@r²SCAN dielectric matrix at one q-point with its ground state (12 atoms, 2 k-points, 1,696 empty bands, 150 eV screening cutoff): 1.7 min on 16 vCPUs (Intel Xeon).", "DD-RSH-CAM single point, 2 runs (12 atoms): 61 s (12 k-points) and 3.8 min (36 k-points) on 16 vCPUs.", "DD-RSH-CAM's screened stand-in single point with band energies, 2 runs (12 atoms): 60 s (12 k-points, bands at 1 k-point) and 2.4 min (36 k-points, bands at 2 k-points) on 16 vCPUs (AMD EPYC).", "r²SCAN+SOC single point with band energies (12 atoms, 16 k-points, with a search for the band edges over many further k-points): 15 s on 16 vCPUs (AMD EPYC).", "DD-RSH-CAM+SOC single point (12 atoms, 12 k-points): 7.3 min on 16 vCPUs (Intel Xeon).", "Together these used 4.8 vCPU-hours."]}}